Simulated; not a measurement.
{"formula": "C9H9NO2", "space_group": "P-1", "property": "spin–orbit splittings at the band edges", "method": {"name": "r²SCAN with spin–orbit coupling", "program": "dft", "known_error": "In our tests on 11 semiconductors with no atom heavier than tellurium, r²SCAN's split-off energies were typically 5% under the measured ones (in Carrier and Wei, arXiv:cond-mat/0403409), while its gaps are usually too narrow, and its spin splittings have had only one test against measurement (Sakano et al., arXiv:1205.3005)."}, "notes": ["The bands, and so the gap, were made self-consistent with spin–orbit coupling, with no atom moved.", "The crystal has an inversion, which with time reversal keeps every level twofold, so no band's spins are split.", "Coordinates of k are in the reciprocal axes of the conventional cell.", "The remaining notes are on the crystal's structure and ground state.", "In a crystal of molecules, the gap in r²SCAN+rVV10 was typically 35 to 45% narrower than by G₀W₀ in our tests."], "values": {"r²SCAN_gap_without_the_coupling_eV": 3.13, "r²SCAN_gap_with_the_coupling_eV": 3.13, "valence_top_at": "zone-boundary point k = (0.5, 0, 0)", "conduction_bottom_at": "zone-boundary point k = (0, 0, 0.5)", "valence_spin_splitting_meV": 0, "valence_spin_splitting_coefficient_α_eV_Å": 0, "conduction_spin_splitting_meV": 0, "conduction_spin_splitting_coefficient_α_eV_Å": 0}, "structure": {"cell": {"a": 7.114, "b": 7.891, "c": 8.151, "alpha": 61.98, "beta": 81.83, "gamma": 65.18}, "sites": [["C", "2i", 0.0221, 0.3952, 0.273], ["C", "2i", 0.066, 0.792, 0.3582], ["C", "2i", 0.1142, 0.0991, 0.5787], ["C", "2i", 0.1569, 0.196, 0.3927], ["C", "2i", 0.1591, 0.4964, 0.6642], ["C", "2i", 0.2018, 0.5913, 0.4782], ["C", "2i", 0.236, 0.797, 0.9088], ["C", "2i", 0.2615, 0.8826, 0.7033], ["C", "2i", 0.2994, 0.284, 0.8035], ["H", "2i", 0.0564, 0.4689, 0.1293], ["H", "2i", 0.1028, 0.8644, 0.215], ["H", "2i", 0.0813, 0.7967, 0.9401], ["H", "2i", 0.252, 0.8983, 0.9577], ["H", "2i", 0.2984, 0.1153, 0.3436], ["H", "2i", 0.3399, 0.512, 0.4236], ["H", "2i", 0.3533, 0.6382, 0.9823], ["H", "2i", 0.4337, 0.9709, 0.1549], ["H", "2i", 0.4996, 0.2159, 0.6103], ["O", "2i", 0.2586, 0.2159, 0.9703], ["O", "2i", 0.4015, 0.7793, 0.6392], ["N", "2i", 0.4679, 0.1715, 0.7459]], "relaxed_in": "r²SCAN+rVV10", "starting_structure": "a measured one from the Crystallography Open Database"}, "ground_state": {"method": "r²SCAN+rVV10", "program": "dft", "energy_above_hull_meV_per_atom": 154, "magnetic_order": "none"}, "notes_on_the_results": {"notes": ["Without the coupling, neither edge is a threefold level that lies clear of the other bands, so no split-off energy is given.", "The remaining notes are on the crystal's structure and ground state.", "Its volume ends 5% smaller than in the measured structure from which it began. The calculation leaves out thermal and zero-point expansion."]}, "run_times": {"this_property": ["r²SCAN single point, 2 runs (42 atoms): 6 s (36 k-points) and 10 s (120 k-points) on 16 vCPUs (AMD EPYC).", "r²SCAN single point with band energies, 3 runs (42 atoms, 36 k-points): from 9 s (bands at 15 k-points) to 11 s (bands at 84 k-points) on 16 vCPUs, summing to 31 s.", "r²SCAN+SOC single point with band energies (42 atoms, 36 k-points, with a search for the band edges over many further k-points): 18 s on 16 vCPUs (AMD EPYC).", "Together these used 17 vCPU-minutes."]}}